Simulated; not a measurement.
{"formula": "BaCu3V2O8(OH)2", "space_group": "P-1", "property": "electric field gradients and quadrupole couplings", "method": {"name": "r²SCAN+U (U = 3 eV on Cu and 1 eV on V)", "program": "dft", "known_error": "In our tests on 74 crystals, none a known magnet or with a U, 83 quadrupole couplings lay typically 10% from the measured ones, but small ones can be far off, and in four salts with nearly degenerate d orbitals Fe's Mössbauer splittings were mostly 1.6 to 3 times too large."}, "notes": ["The gradients are for atoms at rest. Vzz is the tensor's principal value of largest size. A coupling is the size of eQVzz/h, for the isotope's tabulated quadrupole moment Q (Stone, IAEA, INDC(NDS)-0833, 2021). A site's number counts its element's sites in the structure's order.", "The gradients are those of the magnetic state, whose order, uneven filling of the orbitals or slight distortion can give a site a gradient or an asymmetry that the structure's symmetry forbids. Where it makes a site's atoms differ, the largest is given. An NQR line leaves out the hyperfine field of that order, which would split it.", "Our tests had no ²H. Where water or a CH₃, NH₃ or NH₄ group turns, a measured coupling is an average, and can be far smaller.", "The remaining notes are on the crystal's structure and ground state.", "In our tests on ten oxides and oxychlorides of divalent Cu, the gap in r²SCAN with a U missed measured ones by 0.4 eV on average, and was from 1.0 too narrow to 0.4 too wide.", "r²SCAN+U can choose the wrong magnetic order, or give one to a crystal that really has none.", "With a U, an order of the d orbitals can distort a crystal far more than it really does."], "caution": "Some of these results are doubtful; see the notes after them.", "values": {"sites": {"Ba": {"Vzz_1e21_V_per_m2": -18.7, "asymmetry": 0.1, "isotope": "137Ba", "quadrupole_coupling_size_MHz": 107, "highest_NQR_line_MHz": 53.5}, "Cu1": {"Vzz_1e21_V_per_m2": -18.5, "asymmetry": 0.54, "Vzz_axis": "at 88° to its shortest bond (to O)", "isotope": "63Cu", "quadrupole_coupling_size_MHz": 98.5, "highest_NQR_line_MHz": 51.6}, "Cu2": {"Vzz_1e21_V_per_m2": -17.6, "asymmetry": 0.41, "Vzz_axis": "at 87° to its shortest bond (to O)", "isotope": "63Cu", "quadrupole_coupling_size_MHz": 93.5, "highest_NQR_line_MHz": 48.1}, "Cu3": {"Vzz_1e21_V_per_m2": -17.0, "asymmetry": 0.74, "Vzz_axis": "at 85° to its shortest bond (to O)", "isotope": "63Cu", "quadrupole_coupling_size_MHz": 90.3, "highest_NQR_line_MHz": 49.2}, "V": {"Vzz_1e21_V_per_m2": -1.17, "asymmetry": 0.55, "isotope": "51V", "quadrupole_coupling_size_MHz": 1.47, "highest_NQR_line_MHz": 0.305}, "O1": {"Vzz_1e21_V_per_m2": 6.38, "asymmetry": 0.1, "isotope": "17O", "quadrupole_coupling_size_MHz": 3.95, "highest_NQR_line_MHz": 1.18}, "O2": {"Vzz_1e21_V_per_m2": 4.12, "asymmetry": 0.67, "isotope": "17O", "quadrupole_coupling_size_MHz": 2.55, "highest_NQR_line_MHz": 0.713}, "O3": {"Vzz_1e21_V_per_m2": 2.6, "asymmetry": 0.98, "isotope": "17O", "quadrupole_coupling_size_MHz": 1.61, "highest_NQR_line_MHz": 0.427}, "O4": {"Vzz_1e21_V_per_m2": -4.0, "asymmetry": 0.56, "isotope": "17O", "quadrupole_coupling_size_MHz": 2.48, "highest_NQR_line_MHz": 0.705}, "O5": {"Vzz_1e21_V_per_m2": 2.22, "asymmetry": 0.75, "isotope": "17O", "quadrupole_coupling_size_MHz": 1.38, "highest_NQR_line_MHz": 0.379}, "H": {"Vzz_1e21_V_per_m2": 2.46, "asymmetry": 0.01, "isotope": "2H", "quadrupole_coupling_size_MHz": 0.17, "highest_NQR_line_MHz": 0.128}}}, "structure": {"cell": {"a": 5.846, "b": 5.954, "c": 7.637, "alpha": 67.76, "beta": 88.39, "gamma": 60.77}, "sites": [["Ba", "1a", 0, 0, 0], ["Cu", "1b", 0, 0, 0.5], ["Cu", "1g", 0, 0.5, 0.5], ["Cu", "1h", 0.5, 0.5, 0.5], ["V", "2i", 0.3911, 0.197, 0.2309], ["O", "2i", 0.2009, 0.5931, 0.623], ["O", "2i", 0.2491, 0.9879, 0.3106], ["O", "2i", 0.2719, 0.0129, 0.7051], ["O", "2i", 0.2717, 0.4582, 0.3239], ["O", "2i", 0.3096, 0.3597, 0.9899], ["H", "2i", 0.2424, 0.5026, 0.7684]], "relaxed_in": "r²SCAN+U (U = 3 eV on Cu and 1 eV on V)", "starting_structure": "a calculated one from the Materials Project"}, "ground_state": {"method": "r²SCAN+U", "program": "dft", "energy_above_hull_meV_per_atom": 0, "magnetic_order": "ferrimagnetic"}, "notes_on_the_results": {"notes": ["By Löwdin's projections, Cu1's d orbitals hold 9.23 electrons, and dxy + dx²−y² − (dxz + dyz)/2 − dz² is −0.65, with z along the axis of Vzz; Cu2's d orbitals hold 9.24 electrons, and dxy + dx²−y² − (dxz + dyz)/2 − dz² is −0.65, with z along the axis of Vzz; Cu3's d orbitals hold 9.24 electrons, and dxy + dx²−y² − (dxz + dyz)/2 − dz² is −0.62, with z along the axis of Vzz. These counts move charge from anions to cations, so they compare only between sites with like neighbours, and to about 0.03 electron. A positive imbalance makes Vzz more positive, but uneven p orbitals, which aren't counted, often outweigh it.", "Where the asymmetry is near 1, Vzz's sign and axis say little.", "The remaining notes are on the crystal's structure and ground state.", "The crystal's relaxation began in space group C2/m with 18 atoms in the primitive cell, and didn't keep that symmetry.", "The electrons with a U may settle in several states, and this is the lowest that a search found in this cell."]}, "run_times": {"this_property": ["r²SCAN+U single point with electric field gradients (18 atoms, 192 k-points, spin-polarised): 61 s on 16 vCPUs (AMD EPYC).", "r²SCAN+U single point (18 atoms, 192 k-points, spin-polarised): 66 s on 16 vCPUs (AMD EPYC).", "Together these used 34 vCPU-minutes."]}}